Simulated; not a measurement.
{"formula": "Mg5Cu", "space_group": "P4/mmm", "property": "electric field gradients and quadrupole couplings", "method": {"name": "r²SCAN", "program": "dft", "known_error": "In our tests on 74 crystals, 83 quadrupole couplings of various elements lay typically 10% from the measured ones, and within 25% four times in five, though small ones can be far off."}, "notes": ["The gradients are for atoms at rest. Vzz is the tensor's principal value of largest size. A coupling is the size of eQVzz/h, for the isotope's tabulated quadrupole moment Q (Stone, IAEA, INDC(NDS)-0833, 2021). A site's number counts its element's sites in the structure's order."], "caution": "Some of these results are doubtful; see the notes after them.", "values": {"sites": {"Mg1": {"Vzz_1e21_V_per_m2": 0.1, "asymmetry": 0.0, "isotope": "25Mg", "quadrupole_coupling_size_MHz": 0.474, "highest_NQR_line_MHz": 0.142}, "Mg2": {"Vzz_1e21_V_per_m2": 0.35, "asymmetry": 0.0, "isotope": "25Mg", "quadrupole_coupling_size_MHz": 1.67, "highest_NQR_line_MHz": 0.502}, "Mg3": {"Vzz_1e21_V_per_m2": 0.1, "asymmetry": 0.0, "isotope": "25Mg", "quadrupole_coupling_size_MHz": 0.488, "highest_NQR_line_MHz": 0.147}, "Cu": {"Vzz_1e21_V_per_m2": 1.52, "asymmetry": 0.0, "Vzz_axis": "along c", "isotope": "63Cu", "quadrupole_coupling_size_MHz": 8.11, "highest_NQR_line_MHz": 4.05}}}, "structure": {"cell": {"a": 3.189, "c": 11.851}, "sites": [["Mg", "1a", 0, 0, 0], ["Mg", "2g", 0, 0, 0.3731], ["Mg", "2h", 0.5, 0.5, 0.1861], ["Cu", "1d", 0.5, 0.5, 0.5]], "relaxed_in": "r²SCAN", "starting_structure": "a calculated one from the Alexandria database"}, "ground_state": {"method": "r²SCAN", "program": "dft", "energy_above_hull_meV_per_atom": 39, "magnetic_order": "none"}, "notes_on_the_results": {"notes": ["By Löwdin's projections, Cu's d orbitals hold 9.87 electrons, and dxy + dx²−y² − (dxz + dyz)/2 − dz² is 0.00, with z along the axis of Vzz. These counts move charge from anions to cations, so they compare only between sites with like neighbours, and to about 0.03 electron. A positive imbalance makes Vzz more positive, but uneven p orbitals, which aren't counted, often outweigh it.", "At Mg1, Mg2 and Mg3, a coarser mesh of k-points may change the gradient by up to a quarter, or by 0.04 × 10²¹ V/m² where it is small.", "The remaining notes are on the crystal's structure and ground state.", "Learned potentials relaxed some other structures of this formula and put them higher, and DFT didn't calculate them, so one may still be lower."]}, "run_times": {"this_property": ["r²SCAN single point with electric field gradients (6 atoms, 3,240 k-points): 8 s on 16 vCPUs (AMD EPYC).", "r²SCAN single point with electric field gradients (6 atoms, 1,536 k-points): 14 s on 4 vCPUs (AMD EPYC).", "r²SCAN single point (6 atoms, 726 k-points): 9 s on 4 vCPUs (AMD EPYC).", "Together these used 3.7 vCPU-minutes."]}}